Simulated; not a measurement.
{"formula": "Ca2ZrO4", "space_group": "Pbam", "property": "point defect", "of": {"defect": "Zr on Ca's site"}, "method": {"name": "HSE06 supercell at one k-point, with the atoms held where r²SCAN left them after a search in PBEsol, and corrected for its size", "program": "VASP 6.6.1, with our DFT code for the band gap and the permittivities, and pydefect 0.10.1 for the correction", "known_error": "This sort of defect wasn't checked systematically, but donors' levels deeper than 0.1 eV were 0.3 eV from measured ones on average, and anion vacancies' 0.5 eV."}, "notes": ["Charges from +2 to 0 were calculated, in a supercell of 84 atoms whose images lie 11.4 Å apart. There, at one mean-value k-point, away from Γ, VASP relaxed ten defect structures with PBEsol, and then, with r²SCAN, the best at each charge that the defect held. A relaxation stops, often at its first step in the second functional, once it is predicted to gain under 4 meV more in the first or 8 meV in the second, and that gain is counted. One that runs out of steps may have up to 50 meV left. The size correction (after Kumagai and Oba) uses a static permittivity of 13 to 25 by axis.", "VASP then ran HSE06 on four of the defect's structures and on the perfect cell, with the atoms held. Those are the states that were stable in r²SCAN or might become so, with any other spin that lay lowest in PBEsol but that neither of the two could hold, and the hybrid hasn't tested any other charge. The valence-band top is the perfect cell's highest level, moved by r²SCAN's step from its k-point to the true top, and the gap of 5.5 eV is HSE06's by our DFT code.", "Only the nearest neighbours are listed, so longer bonds may be left out.", "The remaining notes are on the crystal's structure and ground state.", "The gap in r²SCAN is typically 20 to 30% too narrow, by our tests."], "caution": "Some of these results are doubtful; see the notes after them.", "values": {"host_band_gap_eV": 5.46, "stable_charges": [2, 1, 0], "further_charges_may_be_stable": true, "transition_levels": [{"charges": "+2/+1", "above_valence_band_eV": 4.8, "below_conduction_band_eV": 0.66}, {"charges": "+1/0", "above_valence_band_eV": 5.13, "below_conduction_band_eV": 0.34}]}, "structure": {"cell": {"a": 5.716, "b": 9.854, "c": 3.289}, "sites": [["Ca", "4g", 0.0667, 0.3197, 0], ["Zr", "2b", 0, 0, 0.5], ["O", "4g", 0.2293, 0.0439, 0], ["O", "4h", 0.1389, 0.8055, 0.5]], "relaxed_in": "r²SCAN", "starting_structure": "a calculated one from the Open Quantum Materials Database"}, "ground_state": {"method": "r²SCAN", "program": "our DFT code", "energy_above_hull_meV_per_atom": 0, "magnetic_order": "none"}, "notes_on_the_results": {"notes": ["As the Fermi level rises through the gap, the defect's charge goes from +2 to +1, then 0. (+2/+1) lies 4.80 eV above the valence-band top and 0.66 eV below the conduction-band bottom. (+1/0) lies 5.13 eV above the valence-band top and 0.34 eV below the conduction-band bottom. No negative state was found to be stable in the gap.", "Counting from the valence-band top, the study from r²SCAN's energies, in the same gap, has (+2/+1) at 4.48 eV; (+1/0) unsettled at 5.23 eV. That study's energy at a charge of +1 isn't plain r²SCAN's, whose self-interaction tends to spread a carrier. The trapped electron's energy is taken from its orbital, as calculated in the same structure without that carrier.", "At a charge of +2, it has 6 O at 2.15 to 2.23 Å, where Ca had 6 O at 2.35 to 2.50 Å. At a charge of +1, with one unpaired electron and 70% of the atoms' spin on one Zr, it has 6 O at 2.16 to 2.26 Å, where Ca had 6 O at 2.35 to 2.50 Å. At a charge of 0, it has 6 O at 2.10 to 2.32 Å, where Ca had 6 O at 2.35 to 2.50 Å.", "With self-interaction taken out, the study in r²SCAN traps an electron 0.99 eV from the conduction-band bottom, at a charge of +1. Methods can differ by half an eV or more on such a carrier, even on one structure.", "Where Zr has a partly filled d or f shell, its levels are less sure, since its structures and spins come from semilocal functionals, and a hybrid too can misplace such a shell. No run was made at a negative charge, since the search stops where PBEsol shows no level of the defect's own for more electrons, so such a state isn't ruled out.", "HSE06 often makes so wide a gap too narrow, by a few tenths of an eV or, in the widest, by over 2 eV, so levels may lie further from one edge or both than is given, and one just inside the true gap may be missed.", "The remaining notes are on the crystal's structure and ground state.", "Learned potentials relaxed some other structures of this formula and put them higher, and DFT didn't calculate them, so one may still be lower."]}, "run_times": {"this_property": ["Our DFT code, r²SCAN single point (14 atoms, 60 k-points): 12 s on 4 vCPUs (Intel Xeon Platinum 8259CL).", "Our DFT code, HSE06 single point with band energies (14 atoms, 30 k-points, bands at 1 k-point): 30 s on 16 vCPUs (AMD EPYC).", "Our DFT code, r²SCAN single point with band energies (14 atoms, 135 k-points, bands at 4 k-points): 13 s on 4 vCPUs (Intel Xeon 6975P-C).", "Our DFT code, r²SCAN DFPT Γ-point phonons, permittivity and Born charges with their ground state (14 atoms, 60 k-points, further k-points of its own for the field's response): 68 s on 4 vCPUs (Intel Xeon 6975P-C).", "pydefect, finite-size charge corrections, 16 runs: 2 to 3 s each on 4 vCPUs, summing to 40 s.", "Its runs, timed or not, include those on the perfect crystal, and the semilocal search for the defect's structures."]}}